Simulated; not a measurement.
{"formula": "YbMg2", "space_group": "P6_3/mmc", "property": "phonon-limited electrical resistivity", "method": {"name": "Harmonic phonons and their coupling to the electrons by linear response in r²SCAN, without spin–orbit coupling, and then the Boltzmann equation, whose result our own script scales to the converged plasma energy", "program": "dft", "known_error": "In our tests it gave 0.35 to 1.6 times the measured resistivities of 37 compounds, and typically 0.85 times, but no crystal in those tests has f electrons among its bands."}, "notes": ["The mesh of phonons stands for a supercell 12 Å wide. The electrons' smearing of 0.4 eV, with which the phonons were calculated, can hide a weak charge-density wave. For the sums over the Fermi surface, the phonons and their coupling were interpolated onto a much denser mesh.", "The resistivity that is given without an axis is the inverse of the conductivity's mean over directions, the mean free path is a mean too, and the plasma energy a root mean square.", "r²SCAN treats the f electrons of Yb as ordinary band electrons, which is wrong where they are nearly localised. Their repulsion, which is left out, makes them heavier and scatters the carriers, so the real resistivity may be several times higher. Spin–orbit coupling is left out, which may matter with Yb.", "In our tests on 20 superconductors, λ in r²SCAN was typically 1.5 times the value inferred from experiment.", "The remaining notes are on the crystal's structure and ground state.", "r²SCAN binds trivalent Yb too weakly, by about 0.6 eV for each Yb atom beyond its usual error, and divalent YbCl₂ by 0.4, in our tests against measurement. It also puts Yb's filled 4f levels too high, which narrows the gap of a compound of divalent Yb or closes it."], "caution": "Some of these results are doubtful; see the notes after them.", "structure": {"cell": {"a": 6.123, "c": 9.913}, "sites": [["Yb", "4f", "1/3", "2/3", 0.0617], ["Mg", "2a", 0, 0, 0], ["Mg", "6h", 0.8308, 0.6616, 0.25]], "relaxed_in": "r²SCAN", "starting_structure": "a measured one from the Crystallography Open Database"}, "values": {"resistivity_300K_microohm_cm": 13, "resistivity_by_axis_300K_microohm_cm": {"a": 13, "c": 13}, "resistivity_rise_300K_percent_per_K": 0.36, "resistivity_77K_microohm_cm": 2.2, "resistivity_of_8nm_wire_along_best_of_three_axes_300K_microohm_cm": null, "current_weighted_mean_free_path_300K_nm": 13, "drude_lifetime_300K_fs": 28, "electronic_thermal_conductivity_by_wiedemann_franz_300K_W_per_m_K": 57, "plasma_energy_eV": 3.7, "plasma_energy_by_axis_eV": {"a": 3.7, "c": 3.6}, "root_mean_square_fermi_speed_1e6_m_per_s": 0.43, "states_of_both_spins_at_fermi_level_per_eV_per_atom": 0.74, "electron_phonon_coupling_lambda": 0.15, "transport_electron_phonon_coupling": 0.15, "phonon_energy_below_which_half_of_the_transport_coupling_lies_meV": 16, "phonon_energy_below_which_half_of_the_resistivity_at_77K_lies_meV": 8.5}, "ground_state": {"method": "r²SCAN", "program": "dft", "energy_above_hull_meV_per_atom": 0, "magnetic_order": "none"}, "notes_on_the_results": {"notes": ["The density of states is averaged over much less than 0.1 eV, and a mean over that range differs from it.", "In μΩ cm, the resistivity is 1207 times the transport coupling, λ_tr, over the square of the plasma energy in eV, times 0.96 for how fully 300 K excites the phonons, and times 0.99 for the rest: the current favours the states that scatter least, and the bands change within kT of the Fermi level. The rise with temperature and the value at 77 K are by Ziman's formula, which at 77 K lay 10 to 80% above the full Boltzmann equation in our tests.", "A square wire 8 nm wide along a, the best of three directions at right angles, would have 27.6 μΩ cm, if its walls scatter every electron diffusely. That isn't converged, so it isn't among the values.", "The mean free path isn't scaled to the converged plasma energy, and its convergence with the mesh for the Fermi surface wasn't checked. With an eighth of the points on the mesh for the Fermi surface, the resistivity comes out 11% higher, and changes by up to 12% along single directions, and the wire's differs by 39%. The density of states on the mesh for the Fermi surface is 4% below the converged one, so λ is probably about as much too low. The figure that is given for the states at the Fermi level is the converged one, and not the mesh's. The phonons' own mesh wasn't refined.", "The remaining notes are on the crystal's structure and ground state.", "Its volume ends 5% smaller than in the measured structure from which it began, which is beyond the usual error.", "Spin–orbit coupling takes the ground state's density of states at the Fermi level from 0.93 to 1.98 per eV per atom. So large a change may come from a sharp peak, and is then unreliable."]}, "run_times": {"this_property": ["r²SCAN single point, 2 runs (12 atoms): 12 s (48 k-points) and 26 s (320 k-points) on 4 vCPUs (Intel Xeon).", "r²SCAN relaxation, 2 runs (12 atoms, 4 steps): 8 s (144 k-points) and 10 s (320 k-points) on 16 vCPUs (AMD EPYC).", "r²SCAN DFPT electron–phonon coupling with its ground state, Boltzmann resistivity and Eliashberg equations (12 atoms, 6×6×6 k-mesh, 2×2×2 q-mesh, 14×14×14 fine k- and q-mesh): 1.9 h on 60 vCPUs (Intel Xeon).", "Together these used 114 vCPU-hours."]}}